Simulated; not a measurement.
{"formula": "Li2TaNbO6", "space_group": "R3", "property": "barrier to an ion's migration", "of": {"ion": "Li", "charge": 1, "mechanism": "vacancy", "path": "the easiest that leads in all three directions"}, "method": {"name": "r²SCAN in a supercell, on paths from nudged elastic bands in the learned potential PET-MAD", "program": "The DFT code, with UPET 0.3.1 and ASE 3.30 for the paths"}, "notes": ["The barrier is the least energy, above the lowest form of one isolated vacancy, at which the hops that were found join into one network in three directions. The energy to make the vacancy, its binding to other defects, and zero-point motion are left out.", "The supercell has 80 atoms and repeats every 10.3 Å, with the crystal's lattice held. The vacancy is made by removing Li⁺, against a uniform background charge, so no polaron goes with it.", "The potential's own values, the neighbours at the saddle and the size corrections come from structures that the learned potential PET-MAD relaxed and DFT didn't. The potential was trained on r²SCAN, and has no notion of charge.", "Each energy has its own size correction, for the strain between the defect and its periodic copies, which the potential finds in a cell of 320 atoms.", "An element's sites are numbered in the order in which the structure lists them.", "Fixed settings of the search for hops, unless a run says otherwise: BFGS relaxes the defect's forms to 0.015 eV/Å or for 150 steps, whichever comes first. A band starts with 5 to 9 images between its ends, and has springs of 1 eV/Å² and the improved tangent. FIRE moves it to 0.3 eV/Å or for 25 steps, and then, with its top image climbing and looser limits for the others, to 0.04 eV/Å or for 80 steps. A band that passes a resting place is split there. A top image that hasn't settled is then moved on its own, by BFGS. A hop is given up if its ends relax to other places, if over 0.12 eV/Å is left on its top image, or if an atom jumps over 2.2 Å between images. In a larger cell BFGS relaxes each form and saddle to 0.01 eV/Å or for 110 steps, with a saddle kept from moving along its band. Any band still running 120 minutes into the search is stopped, and so is any relaxation at 180 minutes.", "Fixed settings of DFT's correction of a hop: it takes up to 10 quasi-Newton steps, which start from the potential's force constants and move no atom over 0.2 Å. They end once the next is predicted to change the energy by under 0.02 eV, or 0.06 after the last that is allowed, and that change is added. A saddle whose first forces reach 0.15 eV/Å (rms) is also tested by a step off it, if any step is left.", "The values leave out spin–orbit coupling.", "The remaining notes are on the crystal's structure and ground state.", "In a wide-gap oxide of Ti, V, Nb, Ta, Mo or W, the gap in r²SCAN is typically 0 to 15% below the measured edge of absorption, by our tests."], "caution": "Some of these results are doubtful; see the notes after them.", "values": {"barrier_in_all_three_directions_eV": 1.32, "hops_calculated_in_DFT": [{"between": "Li1 and Li2", "length_Å": 3.79, "direction": "along ⟨2 −2 1⟩", "saddle_above_the_lowest_form_eV": 1.3}, {"between": "Li1 and Li2", "length_Å": 3.73, "direction": "along ⟨2 −2 1⟩", "saddle_above_the_lowest_form_eV": 1.32}], "energy_above_the_lowest_form_eV": {"Li1": 0.0, "Li2": 0.04}, "neighbours_of_the_moving_ion": {"at_the_limiting_saddle": "2 O at 1.74 to 1.79 Å, 2 more O at 2.05 to 2.31 Å and 2 Ta at 2.58 to 2.77 Å", "nearest_other_atom_there": "O at 2.59 Å", "nearest_O_there_had_they_not_moved": "1.43 to 1.61 Å", "nearest_O_when_it_is_on_its_lattice_site": "6 at 2.03 to 2.27 Å"}, "size_correction_in_the_barrier_eV": -0.04, "by_the_learned_potential_alone": {"barrier_in_all_three_directions_eV": 1.28, "energies_along_the_limiting_hop_without_size_correction_eV": [0.0, 0.15, 0.39, 0.79, 1.16, 1.32, 0.91, 0.3, 0.06], "limiting_hop_bows_by_Å": 0.7}}, "structure": {"cell": {"a": 5.136, "c": 13.84}, "sites": [["Li", "3a", 0, 0, 0], ["Li", "3a", 0, 0, 0.4965], ["Ta", "3a", 0, 0, 0.7152], ["Nb", "3a", 0, 0, 0.2159], ["O", "9b", 0.0456, 0.3437, 0.7814], ["O", "9b", 0.0466, 0.7029, 0.2817]], "relaxed_in": "r²SCAN", "starting_structure": "an ordered model of a disordered alloy, made by putting other elements into a structure from the Materials Project or the Crystallography Open Database and relaxing it with the learned potential PET-OMat"}, "ground_state": {"method": "r²SCAN", "program": "dft", "energy_above_hull_meV_per_atom": 2, "magnetic_order": "none"}, "notes_on_the_results": {"notes": ["As the potential relaxes it, without DFT, the vacancy is lowest at Li1. It is 0.06 eV higher at Li2.", "For the lowest vacancy, the limiting saddle, the other form and the other saddle, DFT's energy is that of a structure which the potential relaxed and DFT didn't, since DFT's forces on it were already small.", "On the potential's vacancy and saddle, r²SCAN found forces of 0.05 eV/Å (rms), so small that the energy to be gained by relaxing was only estimated.", "The easiest path, which crosses the crystal in the ab plane, takes 1.30 eV, by a calculation that rests partly on structures which only the potential relaxed.", "In the supercell the potential has 1.31 eV for the saddle that limits its own easiest path, and on the same structures, with no atom moved, a second potential, PET-OMat, has 1.37 eV.", "The search follows a limited number of forms and hops, and can miss a lower path. Of 6 candidate hops, 4 were followed to a saddle."]}, "run_times": {"this_property": ["The learned potential PET-MAD, relaxations and nudged elastic bands for a vacancy's hops (79 atoms, at least 4 paths, minima and saddles relaxed again with 319 atoms): 3.1 min on 16 vCPUs (Intel Xeon).", "The learned potential PET-MAD, finite-difference Hessian to precondition DFT's steps, 4 runs (79 atoms): 56 to 60 s each on 4 vCPUs (Intel Xeon), summing to 3.9 min.", "r²SCAN single point, 4 runs (79 atoms, 1 k-point, charged cell): 11 to 13 s each on 4 vCPUs (AMD EPYC), summing to 48 s.", "Together these used 69 vCPU-minutes."]}}